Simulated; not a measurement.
{"formula": "Ba11In6O3", "space_group": "I4/mcm", "property": "surface energy and work function", "of": {"face": "(1 1 0)", "terminations": ["half a plane of Ba, with Ba6O4 at 0.43 Å beneath it as cut", "half a plane of Ba, with Ba4In4 at 2.27 Å beneath it as cut"]}, "method": {"name": "r²SCAN on a slab", "program": "dft", "known_error": "In our r²SCAN tests, work functions were 0.2 eV too low on average and up to 0.7 (37 faces of 16 crystals), and five elements' mean surface energies within 21% of measurement; compounds' are untested."}, "notes": ["The surface stress is rough: in our test on one face of a metal, it went from 0.8 to 1.9 N/m with the mesh and the thickness.", "The cut leaves half of one plane on each side, and a face that ends in a whole plane can have very different values.", "The cut breaks 11.0 Ba–In (3.58 to 3.87 Å) and 4.1 Ba–O (2.76 to 2.83 Å) bonds per nm², for the two new faces together.", "The slab's two sides differ, so its energy and stress are their means, and any pair of numbers is in the order of the terminations.", "The slab is bare and stoichiometric. A learned potential (PET-OMat) chose its cut and starting positions, from which r²SCAN relaxed it, with its middle held. A reconstruction may have been missed, and no other thickness was tried."], "structure": {"cell": {"a": 15.485, "c": 11.207}, "sites": [["Ba", "4c", 0, 0, 0], ["Ba", "8h", 0.2305, 0.7305, 0], ["Ba", "16i", 0.1261, 0.1261, 0.25], ["Ba", "16l", 0.1257, 0.6257, 0.2967], ["In", "8h", 0.0655, 0.5655, 0], ["In", "16k", 0.0007, 0.7571, 0], ["O", "4a", 0, 0, 0.25], ["O", "8e", 0.25, 0.25, 0.25]], "relaxed_in": "r²SCAN", "starting_structure": "a calculated one from the Materials Project", "slab": {"atoms": 80, "thickness_A": 10.9, "surface_cell": {"a": 12.3, "b": 20.06, "gamma": 84.0}}}, "values": {"mean_surface_energy_J_per_m2": 0.53, "work_function_eV": [2.26, 2.46], "mean_tensile_surface_stress_averaged_over_directions_N_per_m": 0.6, "outer_atoms_move_out_from_slab_middle_A": [{"Ba": 0.07}, {"Ba": -0.17}]}, "ground_state": {"method": "r²SCAN", "program": "dft", "energy_above_hull_meV_per_atom": 0, "magnetic_order": "none"}, "notes_on_the_results": {"notes": ["Another cut of this face gives 0.54 J/m², as the mean of its two sides."]}, "run_times": {"this_property": ["The learned potential PET-OMat, first guess at the structure, which DFT may not use (40 atoms): 9 s on 4 vCPUs (AMD EPYC).", "The learned potential PET-OMat, screening and relaxations of candidate slabs, 4 runs: from 1.7 min (at most 112 atoms, 1 face) to 4.5 min (at most 194 atoms, 8 faces) on 16 vCPUs, summing to 12 min.", "r²SCAN relaxation in a fixed cell, 6 runs (cell with vacuum): from 5.9 min (40 atoms, 16 k-points, 4 steps) to 2.1 h (80 atoms, 9 k-points, 15 steps) on 16 vCPUs (AMD EPYC), summing to 6.3 h.", "r²SCAN single point, 5 runs: from 69 s (40 atoms, 192 k-points) to 35 min (80 atoms, 16 k-points, cell with vacuum) on 16 vCPUs (AMD EPYC), summing to 45 min.", "r²SCAN single point, 5 runs (80 atoms): from 8.8 min (16 k-points, cell with vacuum) to 14 min (25 k-points, cell with vacuum) on 32 vCPUs (AMD EPYC), summing to 58 min.", "Together these used 146 vCPU-hours.", "These runs were for 6 cuts of its faces together."]}}